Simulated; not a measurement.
{"formula": "Mn2Pd4GaSn", "space_group": "R-3m", "property": "Mössbauer parameters", "of": {"nucleus": "119Sn"}, "method": {"name": "r²SCAN", "program": "dft", "known_error": "In our tests its isomer shifts missed 27 measured ones by 0.12 mm/s on average, and its splittings were typically a quarter off, and too large for tin(II)."}, "notes": ["The parameters are for atoms at rest. Velocities are for the γ ray of 23.87 keV. The splitting has the sign of eQVzz, for the excited level's tabulated quadrupole moment Q of −132 mb (Stone, IAEA, INDC(NDS)-0833, 2021).", "The hyperfine field rests on the calculated magnetic order, leaves out its orbital and dipolar parts, and isn't given as a value. At Sb in Pd₂MnSb it was 15% too large (Phys. Rev. C 13, OSTI 7362589).", "The isomer shift is against CaSnO₃ or SnO₂, from the density at the nucleus by a straight line that is fitted to the measured shifts of 27 sites. How well it ranks similar crystals hasn't been tested.", "Spin–orbit coupling is left out, which can move the gradients at and beside Sn. In our tests it moved some heavy elements' by next to nothing, and Bi's in Bi₂Se₃ by over half.", "The gradients are those of the magnetic state, whose order, uneven filling of the orbitals or slight distortion can give a site a gradient or an asymmetry that the structure's symmetry forbids.", "The remaining notes are on the crystal's structure and ground state.", "r²SCAN can give a metal moments that are too large, or that the real one lacks, and can choose the wrong order."], "structure": {"cell": {"a": 4.435, "c": 21.824}, "sites": [["Mn", "6c", 0, 0, 0.2503], ["Pd", "6c", 0, 0, 0.1191], ["Pd", "6c", 0, 0, 0.3714], ["Ga", "3a", 0, 0, 0], ["Sn", "3b", 0, 0, 0.5]], "relaxed_in": "r²SCAN", "starting_structure": "a calculated one, made by putting other elements into a structure from the Materials Project or the Crystallography Open Database and relaxing it with the learned potential PET-OMat"}, "values": {"sites": {"Sn": {"isomer_shift_mm_per_s": 1.37, "quadrupole_splitting_mm_per_s": 0.08, "Vzz_1e21_V_per_m2": -0.94, "asymmetry": 0, "Vzz_axis": "along c (towards a neighbouring Pd)", "contact_hyperfine_field_T": null}}}, "ground_state": {"method": "r²SCAN", "program": "dft", "energy_above_hull_meV_per_atom": 9, "magnetic_order": "ferromagnetic"}, "notes_on_the_results": {"notes": ["At Sn the calculation gives a contact hyperfine field of −0.2 T, counted as positive along the crystal's net spin moment.", "By Löwdin's projections, Sn's valence shell holds 1.39 s and 3.17 p electrons, of which the p orbital along the axis of Vzz holds 1.07 electrons, and the two across it 1.05 each on average. These counts move charge from anions to cations, so they compare only between sites with like neighbours, and to about 0.03 electron. In our tests an imbalance of under 0.2 electron followed the gradient poorly. In a few test crystals an s electron was worth about +3.6 mm/s of shift, and a p electron −0.4."]}, "run_times": {"this_property": ["r²SCAN single point with electric field gradients, 2 runs (8 atoms, spin-polarised): 33 s (1,372 k-points) and 2.5 min (4,000 k-points) on 16 vCPUs (AMD EPYC).", "r²SCAN single point (8 atoms, 864 k-points, spin-polarised): 22 s on 16 vCPUs (AMD EPYC).", "Together these used 55 vCPU-minutes."]}}